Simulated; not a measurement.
{"formula": "AsS2", "space_group": "P-1", "property": "large polarons", "method": {"name": "r²SCAN+rVV10, by Fröhlich's model and Feynman's solution of it, from the band masses, the Born charges and the vibrations at Γ, with the response to a field in r²SCAN", "program": "dft", "known_error": "In our tests on six simple semiconductors and halides, the electrons' coupling lay within 20% of the value that follows from measurements in five (listed by Devreese, arXiv:cond-mat/0004497) and was half of it in CuCl (whose measured phonon we took from memory), and holes, edges of d or f bands and compounds of Pb, Bi or Po weren't tested."}, "notes": ["Spin–orbit coupling is left out. Where an edge is made of the levels of As, other than s levels, it can change that carrier's mass severalfold, and the other values change with the mass.", "Masses are in electron masses, at the polar phonons' energy from each band edge, and α is the Fröhlich coupling. The model leaves out short-range forces, which can trap a carrier whatever its α.", "Here k is in the reciprocal vectors of the cell that is given.", "The remaining notes are on the crystal's structure and ground state.", "The gap in r²SCAN+rVV10 is typically 20 to 30% too narrow, by our tests."], "caution": "Some of these results are doubtful; see the notes after them.", "structure": {"cell": {"a": 3.878, "b": 5.65, "c": 7.351, "alpha": 68.69, "beta": 75.16, "gamma": 83.05}, "sites": [["As", "2i", 0.2328, 0.427, 0.2235], ["S", "2i", 0.2674, 0.7641, 0.9393], ["S", "2i", 0.4727, 0.3548, 0.6394]], "relaxed_in": "r²SCAN+rVV10", "starting_structure": "a calculated one from the Alexandria database"}, "values": {"electron_frohlich_coupling": null, "electron_polaron_binding_meV": null, "electron_polaron_mass_m_e": null, "hole_frohlich_coupling": null, "hole_polaron_binding_meV": null, "hole_polaron_mass_m_e": null, "mean_longitudinal_polar_phonon_meV": 28}, "ground_state": {"method": "r²SCAN+rVV10", "program": "dft", "energy_above_hull_meV_per_atom": 78, "magnetic_order": "none"}, "notes_on_the_results": {"notes": ["ε∞ is 7.91 and ε₀ is 18.7, and 1/ε∞ − 1/ε₀, as a mean over directions, is 0.0647. The longitudinal polar modes that screen most lie between 17 and 38 meV.", "Electrons, at a point near k = (0.15, −0.2, 0.36): the conductivity mass is 0.58, and α uses ⟨√m⟩² = 0.60. Summed over the polar modes, α is 1.12, and with a mean phonon of 28 meV the length √(ħ/2mω) is 15.1 Å. The polaron is bound by 31.5 meV, and its mass is 0.72. None of these numbers for the electrons counts as a value, since in r²SCAN+rVV10 another valley at a point near k = (0.01, 0.07, 0.39), or a flat stretch of the band, lies within 0.05 eV of their edge, and the model leaves that out.", "Holes, at a point near k = (−0.18, 0.36, 0.38): the conductivity mass is 0.66, and α uses ⟨√m⟩² = 0.86. Summed over the polar modes, α is 1.29, and with a mean phonon of 28 meV the length √(ħ/2mω) is 12.7 Å. The polaron is bound by 36.1 meV, and its mass is 0.93. With the band's anisotropy, the coupling is taken to add to the polaron's mass as α = 1.84 would in a round band. By direction and band, the masses run from about 0.31 to 5.5 or more, so one mass stands for them only roughly. None of these numbers for the holes counts as a value, since in r²SCAN+rVV10 another valley at a point near k = (0.2, 0.1, 0.58), or a flat stretch of the band, lies within 0.05 eV of their edge, and the model leaves that out.", "The remaining notes are on the crystal's structure and ground state.", "Another structure of this formula, one from OQMD in space group C2, whose strongest bonds, judged by their lengths, form layers, lies 62 meV per atom below the crystal.", "Another structure of this formula, one from the Materials Project in space group P2_1, lies 59 meV per atom below the crystal."]}, "run_times": {"this_property": ["r²SCAN+rVV10 finite-difference Γ-point phonons with their ground state (6 atoms, 120 k-points): 49 s on 16 vCPUs (AMD EPYC).", "r²SCAN DFPT permittivity and Born charges with their ground state (6 atoms, 120 k-points, further k-points of its own for the field's response): 17 s on 16 vCPUs (AMD EPYC).", "r²SCAN+rVV10 single point with band energies, 2 runs (6 atoms, 72 k-points, bands at 393 k-points): 4 to 7 s each on 16 vCPUs (AMD EPYC).", "r²SCAN+rVV10 single point with band energies, 8 runs (6 atoms, 72 k-points): from 4 s (bands at 1 k-point) to 9 s (bands at 22 k-points) on 4 vCPUs (AMD EPYC), summing to 48 s.", "Together these used 24 vCPU-minutes."]}}